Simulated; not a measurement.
{"formula": "BaTi4O9", "space_group": "Pmmn", "property": "point defect", "of": {"defect": "Mn on Ti's site", "site": ["Ti", "4e", 0.25, 0.6284, 0.248]}, "method": {"name": "r²SCAN supercell at one k-point, searched from several starting structures in PBEsol, relaxed in VASP, given its energies by single points in our DFT code, corrected for its size, and set against HSE06's band edges, with VASP's changes of energy in a larger supercell of 224 atoms", "program": "VASP 6.6.1 for the supercells' structures, with our DFT code for their energies, our DFT code for the band edges and the permittivity, and pydefect 0.10.1 for the correction", "known_error": "Twenty-nine levels of Ti to Cu, nearly all in tetrahedral semiconductors, were 0.2 eV from measured ones on average, but both in gaps of over 3.5 eV were 0.8 too high; formation energies were 0.5 eV off for Schottky and Frenkel pairs, nearly all in halides, and a like calculation of neutral oxygen vacancies was 0.8 eV off; those tests had no larger supercell. All those tests but the oxygen vacancies' had VASP's energies for the supercells, and not our DFT code's. The cells weren't relaxed again in our DFT code, which would usually change the energies only slightly. A capture's relaxation and emission peak are more sensitive to that."}, "notes": ["The remaining notes are on the crystal's structure and ground state.", "In a wide-gap oxide of Ti, V, Nb, Ta, Mo or W, the gap in r²SCAN is typically 0 to 15% below the measured edge of absorption, by our tests."], "caution": "Some of these results are doubtful; see the notes after them.", "structure": {"origin_choice": 2, "cell": {"a": 3.786, "b": 14.571, "c": 6.323}, "sites": [["Ba", "2a", 0.25, 0.25, 0.2118], ["Ti", "4e", 0.25, 0.538, 0.695], ["Ti", "4e", 0.25, 0.6284, 0.248], ["O", "2b", 0.25, 0.75, 0.1604], ["O", "4e", 0.25, 0.0104, 0.3485], ["O", "4e", 0.25, 0.0994, 0.7593], ["O", "4e", 0.25, 0.5956, 0.938], ["O", "4e", 0.25, 0.6511, 0.5431]], "relaxed_in": "r²SCAN", "starting_structure": "a calculated one from the Materials Project"}, "values": {"host_band_gap_eV": 4.43, "stable_charges": [1, 0, -1, -2], "further_charges_may_be_stable": true, "transition_levels": [{"charges": "+1/0", "above_valence_band_eV": 0.91, "below_conduction_band_eV": 3.52}, {"charges": "0/-1", "above_valence_band_eV": 2.96, "below_conduction_band_eV": 1.47}, {"charges": "-1/-2", "above_valence_band_eV": 3.45, "below_conduction_band_eV": 0.98}], "formation_energy_with_fermi_level_at_valence_band_top_eV": {"+1": -0.59, "0": 0.32, "-1": 3.28, "-2": 6.73}, "formation_energy_with_fermi_level_in_mid_gap_eV": 0.32, "growth_for_these_energies": {"favours_the_defect": "most", "chemical_potentials_from_elements_at_0_K_eV": {"Mn": -3.89, "Ti": -7.79}, "in_equilibrium_with": ["the phases into which the crystal would decompose, in its place", "O₂ gas at 1000 K and 1 bar", "solid Ba₂Ti₉O₂₀ from the Materials Project", "solid Ba₄Ti₁₃O₃₀ from the Materials Project", "solid BaMn₈O₁₆ from the Materials Project"]}, "unpaired_electrons": {"+1": null, "0": 3, "-1": 4, "-2": 5}, "capture_of_a_carrier": {"charge_before": -1, "captures": "hole", "zero_phonon_line_eV": 2.96, "relaxation_energy_eV": 1.03, "mean_phonon_energy_meV": 78, "huang_rhys_factor": 13.1, "classical_barrier_to_nonradiative_capture_eV": 0.9, "emission_peak_if_radiative_eV": 1.93, "emission_width_at_300_K_eV": 0.7}}, "ground_state": {"method": "r²SCAN", "program": "our DFT code", "energy_above_hull_meV_per_atom": 9, "magnetic_order": "none"}, "notes_on_the_results": {"notes": ["Charges from +3 to −3 were calculated, in a supercell of 112 atoms whose images lie 9.9 Å apart. There, at one mean-value k-point, away from Γ, VASP relaxed 106 defect structures with PBEsol, and then, with r²SCAN, the best at each charge that the defect held. A relaxation stops, often at its first step in the second functional, once it is predicted to gain under 4 meV more in the first or 8 meV in the second, and that gain is counted. One that runs out of steps may have up to 50 meV left. The size correction (after Kumagai and Oba) uses a static permittivity of 37 to 57 by axis. Each of two sites of Ti had its own search through the charges. The numbers here are for the site Ti2, on which the defect costs least in r²SCAN, to within 0.05 eV, at a charge of 0.", "Aligned by the mean electrostatic potential, HSE06's valence-band top lies 0.67 eV below r²SCAN's, and its conduction-band bottom 0.55 eV above r²SCAN's, whose gap is 3.21 eV with the supercell's settings. Unless it is said below, a deep level stays put while those edges move, so its depth changes by that edge's shift.", "The formation energies and levels are from single points in our DFT code with r²SCAN, at the same k-point, on the structures that VASP relaxed: the perfect cell's and the defect's at charges of +3, +2, +1, 0, −1, −2 and −3. The elements' energies are our DFT code's too, as the chemical potentials are. The structures, the spins, the orbitals that decide which states count, the changes in the larger supercell and the relaxation that follows a capture are VASP's. So are r²SCAN's own gap and band edges above, and the energy by which the perfect crystal traps a carrier, which therefore compares only roughly with the energies here. Any other structure's energy is VASP's, plus the two codes' difference at the nearest of those charges.", "With r²SCAN, VASP also relaxed the states that are stable or nearly so in a larger supercell, of 224 atoms whose images lie 14.7 Å apart, and corrected them likewise. That changed their energies by +0.14 eV at +3, +0.03 eV at +2, −0.02 eV at +1, −0.01 eV at 0, 0.00 eV at −1 and +0.03 eV at −2. The results include those changes, while the structures, the relaxation that follows a capture and any other state's energy are the first cell's. Counting from the valence-band top, the first cell alone gave (+3/+2) at 0.53 eV; (+2/+1) at 0.69 eV; (+1/0) at 0.90 eV; (0/−1) at 2.95 eV; (−1/−2) at 3.43 eV. Not all of that is settled. A still larger cell might move (+3/+2) by up to as much again, either way.", "At a charge of +3, it has 6 O at 1.63 to 2.19 Å, where Ti had 6 O at 1.86 to 2.12 Å. At a charge of +2, with one unpaired electron and 64% of the atoms' spin on one Mn, it has 6 O at 1.71 to 2.11 Å, where Ti had 6 O at 1.86 to 2.12 Å. At a charge of +1, with two unpaired electrons and 75% of the atoms' spin on one Mn, it has 6 O at 1.80 to 2.01 Å, where Ti had 6 O at 1.86 to 2.12 Å. At a charge of 0, with three unpaired electrons and 94% of the atoms' spin on one Mn, it has 6 O at 1.85 to 1.96 Å, where Ti had 6 O at 1.86 to 2.12 Å. At a charge of −1, with four unpaired electrons and 91% of the atoms' spin on one Mn, it has 6 O at 1.87 to 2.10 Å, where Ti had 6 O at 1.86 to 2.12 Å.", "These energies put the crystal 9 meV per atom above its competing phases of other formulas, which is within the functional's error, so it is taken as level with them, which narrows the chemical potentials' range or fixes them.", "At a charge of −1 the defect can capture a hole from the valence-band top, which frees 2.96 eV. The atoms then move, by 2.0 amu^½ Å in mass-weighted distance, and give 1.03 eV to phonons, so the emission peaks at 1.93 eV. Of that relaxation, 0.25 eV is the correction for the cell's size, mostly for the ions' polarisation beyond it. The motion and its forces are only those within the cell. By the forces that set off that motion, the phonons' mean energy is 78 meV, and so the Huang–Rhys factor is 13. That makes the band 0.67 eV wide at half its height in the cold, and 0.70 eV at 300 K. The two states' parabolas cross 0.90 eV up, which is the classical barrier to capture without light. Any error in HSE06's gap passes into these energies. Stiff modes rule the phonons' mean energy, so the Huang–Rhys factor is a lower bound. This isn't the light of a transition within Mn's own d or f shells, which wasn't calculated. The hole is taken from its band's edge, though by this method it first traps itself in this crystal, by 0.71 eV, which would lower the zero-phonon line by as much. In our tests in GaN, this method's emission peaks were 0.15 to 0.9 eV too low.", "Where Mn has a partly filled d or f shell, its levels are less sure, since r²SCAN misplaces such a shell. The spin isn't settled, since in the first supercell, with four unpaired electrons the charge of +1 lies only about 0.12 eV higher than with two.", "The levels on the other site are only for information, and are from r²SCAN's energies in the first supercell, counted from HSE06's valence-band top. On Ti1 it costs 0.11 eV more in mid-gap, and has (+3/+2) at 0.43 eV; (+2/+1) at 0.96 eV; (+1/0) at 1.19 eV; (0/−1) at 3.03 eV; (−1/−2) at 3.34 eV.", "At a charge of +3, but for the move of the valence-band top to HSE06's, holes are bound hardly more deeply than in the perfect crystal, if at all, and may lie on the host. So that charge isn't counted. At a charge of +2, but for the move of the valence-band top to HSE06's, holes are bound hardly more deeply than in the perfect crystal, if at all, and may lie on the host. So that charge isn't counted. Whether a charge more positive than +1 is stable isn't known, since that turns on an energy that this method can't give.", "These numbers aren't settled, and are only for information. With the Fermi level at the valence-band top, the formation energy came out at −1.65 eV at a charge of +3 and −1.23 eV at +2. Counted from the valence-band top, the runs put the level (+3/+2) at 0.42 eV and the level (+2/+1) at 0.64 eV.", "With the Fermi level at the valence-band top, the formation energy is 12.71 eV at a charge of −3. By these runs that charge is never stable, and in a larger cell the defect may not keep it.", "O₂ is taken as no richer than at 1000 K and 1 bar, and all else is at 0 K. With the Fermi level less than 0.59 eV above the valence-band top, or less than 1.16 eV below the conduction-band bottom, its energy is below zero, so it would form until it had pushed the Fermi level back.", "Its structure at a charge of −2 isn't described here, and may differ by bonds that are broken or made. Only the nearest neighbours are listed, so longer bonds may be left out. An element's sites are numbered in the order in which the structure lists them. In such a compound of Ti, HSE06's gap may be too wide as well as too narrow, and the levels' depths err with it. The edges' error also passes into the formation energies of charged states, and of those with a shallow or localised carrier."]}, "run_times": {"this_property": ["Our DFT code, r²SCAN single point, 9 runs: from 21 s (28 atoms, 24 k-points) to 3.1 min (112 atoms, 1 k-point, spin-polarised, charged cell) on 4 vCPUs, summing to 15 min.", "Our DFT code, HSE06 single point with band energies (28 atoms, 18 k-points, bands at 8 k-points): 3.5 min on 16 vCPUs (AMD EPYC).", "Our DFT code, r²SCAN single point with band energies (28 atoms, 64 k-points, bands at 4 k-points): 36 s on 4 vCPUs (AMD EPYC).", "Our DFT code, r²SCAN DFPT Γ-point phonons, permittivity and Born charges with their ground state (28 atoms, 24 k-points, further k-points of its own for the field's response): 1.8 min on 16 vCPUs (Intel Xeon).", "pydefect, finite-size charge corrections, 118 runs: 2 to 5 s each on 4 vCPUs, summing to 5.7 min.", "Its runs, timed or not, include those on the perfect crystal, and any on an element, but not those behind its hull of competing phases."]}}